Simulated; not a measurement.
{"formula": "Ho2O3", "space_group": "Ia-3", "property": "surface energy and band edges", "of": {"face": "(1 1 1)", "termination": "3 O, with 3 O at 0.25 Å and 3 O at 0.38 Å beneath it as cut"}, "method": {"name": "r²SCAN on a slab, with HSE06 for the band edges that are marked so", "program": "our DFT code", "known_error": "In our tests on ten faces, ionisation energies were on average 0.4 eV off in HSE06 and 0.8 in r²SCAN, and up to 1.1 and 1.7 too low (MgO), and seven faces' affinities 0.3 and 0.4 eV off on average, and up to 0.9 and 1.2; the surface energy is untested."}, "notes": ["The band edges are the crystal's own, and leave out the face's states in the gap.", "The cut breaks 12.5 Ho–O (2.23 to 2.32 Å) bonds per nm², for the two new faces together.", "The band edges leave out the 4f levels of Ho, which may really lie in the gap and set the ionisation energy or the affinity.", "The slab is bare and stoichiometric. A learned potential (PET-OMat) chose its cut and starting positions, from which r²SCAN relaxed it, with its middle held. A reconstruction may have been missed.", "The remaining notes are on the crystal's structure and ground state.", "Ho is calculated as trivalent, with its 4f electrons held in the core, so their moment and levels are left out. Its PAW file is pslibrary's, regenerated with an added f projector that was set by agreement with VASP.", "The gap in r²SCAN is usually too narrow, but the 4f levels that are left out, above all Pr's and Tb's, can really lie inside a wide gap, and make the real one narrower still."], "caution": "The crystal's structure or ground state is in some doubt; see the notes after the results.", "values": {"surface_energy_J_per_m2": 1.13, "ionisation_energy_eV": 6.29, "electron_affinity_eV": 1.75, "ionisation_energy_hse06_eV": 6.97, "electron_affinity_hse06_eV": 1.43, "gap_at_face_eV": 3.56, "filled_surface_states_above_valence_top_eV": 0.56, "empty_surface_states_below_conduction_bottom_eV": 0.43, "tensile_surface_stress_averaged_over_directions_N_per_m": 0.8, "outer_atoms_move_out_from_slab_middle_A": {"O": -0.07}}, "structure": {"cell": {"a": 10.526}, "sites": [["Ho", "8a", 0, 0, 0], ["Ho", "24d", 0.2827, 0, 0.25], ["O", "48e", 0.0984, 0.1411, 0.6297]], "relaxed_in": "r²SCAN", "starting_structure": "a measured one from the Crystallography Open Database", "slab": {"atoms": 240, "thickness_A": 18.2, "surface_cell": {"a": 14.89, "b": 14.89, "gamma": 60.0}}}, "ground_state": {"method": "r²SCAN", "program": "our DFT code", "energy_above_hull_meV_per_atom": 0, "magnetic_order_without_4f_moments": "none"}, "notes_on_the_results": {"notes": ["The remaining notes are on the crystal's structure and ground state.", "Learned potentials relaxed some other structures of this formula and put them higher, and DFT didn't calculate them, so one may still be lower."]}, "run_times": {"this_property": ["The learned potential PET-OMat, first guess at the structure, which DFT may not use (40 atoms): 12 s on 4 vCPUs (AMD EPYC).", "The learned potential PET-OMat, screening and relaxations of candidate slabs, 7 runs: from 8 s (at most 128 atoms) to 4.5 min (at most 200 atoms, 1 face) on 16 vCPUs, summing to 16 min.", "Our DFT code, r²SCAN relaxation in a fixed cell, 6 runs (cell with vacuum): from 43 s (120 atoms, 4 k-points, 5 steps) to 6.4 min (320 atoms, 2 k-points, 4 steps) on 16 vCPUs, summing to 14 min.", "Our DFT code, r²SCAN single point, 14 runs: from 12 s (40 atoms, 22 k-points) to 5.5 min (40 atoms, 432 k-points) on 16 vCPUs, summing to 25 min.", "Our DFT code, r²SCAN single point, 2 runs (40 atoms): 46 s (32 k-points) and 2.1 min (36 k-points) on 4 vCPUs (Intel Xeon).", "Our DFT code, r²SCAN single point (240 atoms, 18 k-points, cell with vacuum): 29 min on 32 vCPUs (Intel Xeon).", "Our DFT code, r²SCAN single point with band energies, 3 runs (cell with vacuum): from 3.6 min (120 atoms, 9 k-points, bands at 14 k-points) to 6.1 min (320 atoms, 2 k-points, bands at 9 k-points) on 16 vCPUs, summing to 14 min.", "Our DFT code, r²SCAN single point with band energies, 2 runs (40 atoms, bands at 1 k-point): 16 s (2×2×2 k-mesh) and 22 s (3×3×3 k-mesh) on 4 vCPUs (Intel Xeon).", "Our DFT code, HSE06 single point with band energies (40 atoms, 2×2×2 k-mesh, bands at 1 k-point): 79 s on 16 vCPUs (AMD EPYC).", "Our DFT code, HSE06 single point, 2 runs (cell with vacuum): 37 min (160 atoms, 1 k-point) and 72 min (80 atoms, 4 k-points) on 32 vCPUs (Intel Xeon).", "Our DFT code, HSE06 single point, out of memory (200 atoms, 2 k-points, cell with vacuum): 56 s on 16 vCPUs (AMD EPYC).", "Together these used 93 vCPU-hours.", "These runs were for 4 cuts of its faces together."]}}